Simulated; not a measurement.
{"formula": "LiAg3Mn2O6", "space_group": "C2/m", "property": "effective masses", "method": {"name": "r²SCAN+U without spin–orbit coupling or phonons, as the bare bands' conductivity masses, averaged over each edge's carriers at 300 K", "program": "The DFT code and BoltzTraP2 26.3.1", "known_error": "We have no test on magnets, whose masses depend strongly on the functional and the U."}, "notes": ["A carrier's mass is the harmonic mean over directions.", "The distance to the next band is the least at one k-point, among the states within 0.1 eV of the edge.", "The moments are held in their order, which a real crystal may have lost at 300 K. Another order, even of nearly the same energy, can halve or double a heavy mass.", "These masses can depend strongly on the U, and with the same U two codes differed by a quarter in one of our tests. Real carriers in such a crystal may hop as small polarons, which are left out.", "The remaining notes are on the crystal's structure and ground state.", "In our tests on oxides, the gap in r²SCAN with a U missed measured ones by 0.5 eV on average, and was about as often too wide as too narrow.", "r²SCAN+U can choose the wrong magnetic order, or give one to a crystal that really has none."], "caution": "Some of these results are doubtful; see the notes after them.", "values": {"electron_mass_mₑ": 0.77, "electron_masses_by_direction_mₑ": {"along b": 0.56, "at 2° from a": 0.59, "at 2° from the normal to the ab plane": 2.3}, "electron_density_of_states_mass_mₑ": 1.3, "effective_density_of_conduction_states_at_300_K_per_cm3": 3.6e+19, "distance_to_the_next_conduction_band_of_its_spin_eV": 0.63, "hole_mass_mₑ": 1.2, "hole_masses_by_direction_mₑ": {"along b": 1.0, "at 3° from the normal to the bc plane": 1.2, "at 3° from c": 1.6}, "hole_density_of_states_mass_mₑ": 4.2, "effective_density_of_valence_states_at_300_K_per_cm3": 2.1e+20, "distance_to_the_next_valence_band_of_its_spin_eV": 0.0}, "structure": {"cell": {"a": 5.062, "b": 8.758, "c": 6.388, "beta": 105.38}, "sites": [["Li", "2a", 0, 0, 0], ["Ag", "2d", 0, 0.5, 0.5], ["Ag", "4h", 0, 0.1688, 0.5], ["Mn", "4g", 0, 0.3333, 0], ["O", "4i", 0.4132, 0, 0.1627], ["O", "8j", 0.1248, 0.1784, 0.838]], "relaxed_in": "r²SCAN+U (U = 1.7 eV on Mn)", "starting_structure": "a calculated one, made by putting other elements into a structure from the Materials Project or the Crystallography Open Database and relaxing it with the learned potential PET-OMat"}, "ground_state": {"method": "r²SCAN+U", "program": "dft", "energy_above_hull_meV_per_atom": 0, "magnetic_order": "antiferromagnetic"}, "notes_on_the_results": {"notes": ["The gap of these bands, 1.16 eV, is well under HSE06's, 2.03, but HSE06 can overstate the gaps of such compounds, so either may be the nearer.", "The magnetic cell is twice as large as the crystal's primitive cell. That folds the bands, so the next band can be the same one, brought from another wavevector."]}, "run_times": {"this_property": ["r²SCAN+U single point with band energies, 7 runs (24 atoms, 144 k-points, spin-polarised): from 27 s (bands at 1 k-point) to 2.1 min (bands at 249 k-points) on 16 vCPUs, summing to 7.8 min.", "BoltzTraP2, band interpolation and Boltzmann transport (24 atoms, 10 bands, 575 irreducible k-points): 28 s on 4 vCPUs (Intel Xeon).", "Together these used 2.1 vCPU-hours."]}}